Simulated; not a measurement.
{"property": "core-level binding energies and their shifts (XPS)", "surface": "bare monoclinic HfO₂(001)", "species": "Cl2 (chlorine), adsorbed whole. 1 of its Cl is bonded to 1 Hf of the surface; 1 of its Cl is bonded to 1 Hf and 1 O of the surface. Within the slab 1 Hf–O bond opened.", "structure_from": "r²SCAN+rVV10 in our DFT code relaxed it, after a search with a learned potential. It's the lowest structure found in which the adsorbate stays whole, but the search also met a lower product of a reaction. In that functional it lies at -1.01 eV from the clean slab and the free adsorbate.", "series": ["Core levels after adsorption of chlorinating gases on bare monoclinic HfO₂(001), changing the gas", "Core levels after adsorption of Cl2 on monoclinic HfO₂(001), changing how the surface is ended"], "slab": "The slab was cut from the bulk crystal, with 4 trilayers, of which the lowest is held. Its back is bare and relaxed. Here its cell has 64 O, 32 Hf and 2 Cl in all, on 1.06 nm², which makes 0.95 of the added species per nm². The clean face is metastable, as a rearranged form of a slab of 96 atoms lies about 0.4 eV lower in r²SCAN+rVV10.", "definition": "A binding energy is the energy that takes one electron out of that atom's core shell, with the other electrons relaxed and the nuclei held, as in the main line of an X-ray photoelectron spectrum (XPS). It counts from the clean face's vacuum level, with the substrate's own lines held where they are on the clean face, as spectra are aligned in practice. A measured spectrum counts from the sample's Fermi level, and so lies several eV lower, so it's the distances between the lines here, the substrate's included, that compare with one. A shift is this line less the other, so that a positive one is a higher binding energy. Its initial-state part is the change in the depth of the shell's Kohn–Sham level without a hole, and its final-state part is the rest, which is negative where the hole is better screened. Satellites, multiplets and vibrations are left out.", "method": "Plane-wave PAW DFT in VASP 6.6.1, in r²SCAN, HSE06 and PBEsol, all on that one structure, with a cutoff of 450 eV, real-space projectors, Gaussian smearing of 0.05 eV, the Γ point, and the Coulomb kernel cut off across the vacuum. The PAW files are O, Hf_sv_GW and Cl_GW. Each energy is the difference of two self-consistent total energies, with and without the hole (ΔSCF). The hole is spherical and has no spin, and the rest of the core is frozen. The runs have no spin. The electron leaves the slab. Our own classical correction turns the thin slab, with a hole in every cell, into a thick solid with one hole. It treats the hole as a charge in a layered dielectric (after Komsa and Pasquarello, Phys. Rev. Lett. 110, 095505, 2013), whose permittivity is the slab's own answer to a field in r²SCAN. With a hole the bands' fillings are held, with few or no empty bands, so VASP's warnings of too few bands and of their order are expected. The energy is minimised until a step gains under 3 meV, or for at most 16 steps (twice, if those still gain over 30), in PBEsol from the ground state's orbitals, and then in each other functional from the last one's. That aims at the state which grows out of the ground state, though where the hole pulls an empty level down, electrons can drift into it. Charges are Bader's, from critic2, and count the hole's own. They're only a rough guide to a shift, since a hole makes its atom's basin swell, and the border between two atoms of one element moves easily. So a species' gain of Bader electrons overstates what the hole draws from the slab, most of all where its atom is bonded to the surface. A bond here is a distance within about 0.4 Å of the sum of two covalent radii.", "scale": "The calculation gives only differences, so each functional is made to match one measured line of each element, which no shift depends on: Cl 2p3/2 at 207.39 eV in HCl gas (as given by Beach, 1985); Hf 4f7/2 at 14.2 eV from the Fermi level in hafnium (as given by the X-Ray Data Booklet), with HSE06 made to match r²SCAN on HfCl4 gas instead; O 1s at 539.9 eV in H2O gas (as given by Ozaki et al., 2016). ", "known_errors": "Our lab check was on OH, water and small molecules on oxides, half of them on TiO₂. r²SCAN missed 14 measured shifts between two lines of one element in one sample by 0.30 eV on average, or 11% of their mean size (HSE06 by 0.31 eV and PBEsol by 0.29 eV), and by 1.1 at most, and had the right sign in 14 of the 14 of 0.2 eV or more. It missed 4 distances between lines of unlike elements by 0.34 eV on average, or 0.16% (HSE06 by 0.26 eV and PBEsol by 0.53 eV), and by 0.5 at most. That met our own marks. It had no case like this one, with such a species on this sort of substrate, so these values' errors may be larger. A transition metal's own line in a compound is less sure: r²SCAN missed 6 measured shifts of Ti, Cr, Fe and Co between gases by 0.45 eV on average, or 18% (HSE06 by 0.30 eV). The scale of Hf is set in a metallic crystal, and carries over to other materials less well. On such scales r²SCAN's binding energies of gases were off from measurements by -0.1 to +0.1 eV for Sn, -1.2 to -0.3 eV for Ti, -1.1 to -0.3 eV for Cr, +0.3 to +0.4 eV for Fe and +0.2 to +0.9 eV for Co (at most 0.3%), and no other element was tested. A distance between such a line and another element's has that error too, and shifts between like compounds should be surer. On the molecules by which we chose the PAW files, r²SCAN's shifts differed on average from those of all-electron PySCF, whose whole core relaxes, by 0.09 eV for Cl (3%; 7 molecules; 0.03 eV in the final-state part alone), 0.04 eV for Hf (2%; 3 molecules; 0.25 eV in the final-state part alone) and 0.03 eV for O (2%; 8 molecules; 0.05 eV in the final-state part alone). In tests on a few insulators and semiconductors, a line moved by 0.03 eV on average and 0.16 at most with the holes twice as far apart, at the same coverage (21 holes, in PBEsol); by 0.03 eV on average and 0.10 at most with a thicker slab (9 holes, in PBEsol); by 0.01 eV on average and 0.08 at most with a finer k-mesh (15 holes, in PBEsol); by 0.03 eV on average and 0.13 at most with a cutoff of 600 eV and exact projectors (9 holes, in r²SCAN). Between our thin slabs of one compound, the distance of the substrate's own lines from each other varies by up to about 0.4 eV (0.7 in SrTiO₃). No shift of a surface species from a free molecule was checked against measurements, and such a one also has the error of the face's vacuum level. The lines are for this coverage, and include the field of the species in the other cells. In three PBEsol tests outside metals, a quarter of the coverage moved a line by 0.14 to 0.37 eV, or 14 to 27% of the species' change to the vacuum level. A line also depends on its structure: bonds 0.02 Å shorter moved one molecule's Hf 4f by 0.22 eV.", "doubts_on_the_structure": ["It counts as whole, but has 1 Cl–Cl bond stretched by over 18%, and so has gone part of the way to a reaction."], "substrate": {"about": "Its own lines are of a hole on one atom near the clean slab's middle, which is only 5 Å under its outermost atoms, moved by their initial-state shifts to the mean of that element's atoms there.", "binding_energy_eV": {"Hf 4f7/2": {"r²SCAN": 22.11, "HSE06": 22.1, "PBEsol": 21.76}, "O 1s": {"r²SCAN": 536.05, "HSE06": 536.04, "PBEsol": 536.18}}, "standard_deviation_of_those_atoms'_levels_in_r²SCAN_eV": {"Hf": 0.02, "O": 0.19}, "electronic_permittivity_in_the_slab's_middle_in_r²SCAN": 4.2, "change_of_the_vacuum_level_from_the_clean_face's_in_r²SCAN_eV": 0.07}, "lines": [{"line": "Cl 2p3/2", "atom": "Cl1", "which_is": "Cl in Cl2, bonded to Cl, and to O and Hf of the surface", "atoms_like_it_with_itself": 1, "bond_lengths_ang": {"Cl": [2.39], "surface O": [1.89], "surface Hf": [2.92]}, "height_over_the_clean_face's_outermost_heavy_atom_ang": 1.1, "doubt": "Its energy was slow to settle, probably as electrons drifted into a level that the hole pulls down. So every functional's value may include some or all of that transfer, and a measured line may be split, or lie higher. ", "binding_energy_eV": {"r²SCAN": 206.55, "HSE06": 206.83, "PBEsol": 206.47}, "shifts": [{"from": "free Cl2's Cl bonded to Cl", "eV": {"r²SCAN": -1.37, "HSE06": -1.06, "PBEsol": -1.44}, "initial-state_part_in_r²SCAN_eV": 1.15, "final-state_part_in_r²SCAN_eV": -2.52}], "in_r²SCAN": {"bader_charge_without_and_with_the_hole_e": [0.04, 0.36], "species'_gain_of_bader_electrons_with_the_hole": 0.47, "correction_for_the_hole's_images_already_included_eV": 3.11}}, {"line": "Cl 2p3/2", "atom": "Cl2", "which_is": "Cl in Cl2, bonded to Cl, and to Hf of the surface", "atoms_like_it_with_itself": 1, "bond_lengths_ang": {"Cl": [2.39], "surface Hf": [2.58]}, "height_over_the_clean_face's_outermost_heavy_atom_ang": 2.0, "binding_energy_eV": {"r²SCAN": 204.24, "HSE06": 204.2, "PBEsol": 204.35}, "shifts": [{"from": "free Cl2's Cl bonded to Cl", "eV": {"r²SCAN": -3.68, "HSE06": -3.7, "PBEsol": -3.55}, "initial-state_part_in_r²SCAN_eV": -1.14, "final-state_part_in_r²SCAN_eV": -2.54}], "in_r²SCAN": {"bader_charge_without_and_with_the_hole_e": [-0.41, 0.13], "species'_gain_of_bader_electrons_with_the_hole": 0.41, "correction_for_the_hole's_images_already_included_eV": 3.22}}, {"line": "Hf 4f7/2", "atom": "Hf3", "which_is": "surface Hf bonded to 4 O, and to 2 Cl of the species", "atoms_like_it_with_itself": 1, "bond_lengths_ang": {"O": [1.99, 2.03, 2.07, 2.11], "species Cl": [2.58, 2.92]}, "height_over_the_clean_face's_outermost_heavy_atom_ang": -0.5, "binding_energy_eV": {"r²SCAN": 22.29, "HSE06": 22.29, "PBEsol": 21.93}, "shifts": [{"from": "the substrate's own line", "eV": {"r²SCAN": 0.18, "HSE06": 0.19, "PBEsol": 0.18}, "initial-state_part_in_r²SCAN_eV": 0.08, "final-state_part_in_r²SCAN_eV": 0.1}], "in_r²SCAN": {"bader_charge_without_and_with_the_hole_e": [2.58, 2.69], "correction_for_the_hole's_images_already_included_eV": 2.94}}, {"line": "O 1s", "atom": "O4", "which_is": "surface O bonded to 2 Hf, and to Cl of the species", "atoms_like_it_with_itself": 1, "bond_lengths_ang": {"Hf": [2.11, 2.23], "species Cl": [1.89]}, "height_over_the_clean_face's_outermost_heavy_atom_ang": 0.1, "binding_energy_eV": {"r²SCAN": 536.81, "HSE06": 536.78, "PBEsol": 536.9}, "shifts": [{"from": "the substrate's own line", "eV": {"r²SCAN": 0.76, "HSE06": 0.74, "PBEsol": 0.71}, "initial-state_part_in_r²SCAN_eV": 1.21, "final-state_part_in_r²SCAN_eV": -0.45}], "in_r²SCAN": {"bader_charge_without_and_with_the_hole_e": [-1.01, -0.67], "correction_for_the_hole's_images_already_included_eV": 3.09}}, {"line": "O 1s", "atom": "O5", "which_is": "surface O bonded to 3 Hf", "atoms_like_it_with_itself": 1, "bond_lengths_ang": {"Hf": [2.02, 2.02, 2.22]}, "height_over_the_clean_face's_outermost_heavy_atom_ang": -2.7, "binding_energy_eV": {"r²SCAN": 535.68, "HSE06": 535.67, "PBEsol": 535.82}, "shifts": [{"from": "the substrate's own line", "eV": {"r²SCAN": -0.37, "HSE06": -0.38, "PBEsol": -0.36}, "initial-state_part_in_r²SCAN_eV": -0.42, "final-state_part_in_r²SCAN_eV": 0.05}], "in_r²SCAN": {"bader_charge_without_and_with_the_hole_e": [-1.3, -0.79], "correction_for_the_hole's_images_already_included_eV": 2.77}}], "agreement_of_the_functionals": {"shifts_whose_sign_they_agree_on": 5, "shifts_whose_sign_they_disagree_on": 0, "their_mean_span": "0.12 eV, or 9% of the shifts' mean size"}, "clean_face's_top_atoms'_binding_energies_in_r²SCAN_eV": ["O bonded to 2 Hf, 0.3 Å deep: 535.15", "Hf bonded to 5 O, 0.9 Å deep: 22.14", "Hf bonded to 6 O, 1.1 Å deep: 21.97", "O bonded to 3 Hf, 1.7 Å deep: 536.33", "O bonded to 4 Hf, 2.0 Å deep: 536.36", "O bonded to 4 Hf, 2.6 Å deep: 536.13"], "structure": {"about": "In Å, with z along the outward normal. The atoms with lines are numbered, and the rest of the species and the slab's nearest atoms follow.", "cell_ang": [[10.179, 0.0, 0.0], [0.0, 10.368, 0.0], [0.0, 0.0, 22.0]], "atoms": ["Cl1 0.00 0.00 0.00", "Cl2 0.88 2.01 0.96", "Hf3 0.87 2.27 -1.61", "O4 -0.68 -1.45 -1.00", "O5 -0.71 3.64 -3.82", "O 1.79 3.69 -2.67", "Hf -1.28 2.05 -4.93", "Hf 0.95 4.54 -4.53", "O -0.58 3.63 -1.18", "O -0.13 1.05 -2.94", "Hf 0.62 -2.79 -1.99", "O 2.65 1.17 -1.43", "Hf -1.70 4.86 -2.24", "Hf -1.84 0.04 -2.18", "O -0.15 3.48 -6.33", "O -0.18 -4.27 -3.11", "O -0.47 -1.76 -3.63", "O -2.93 3.21 -5.38", "O -3.32 3.74 -2.70", "O -2.60 5.84 -4.06", "O -3.14 -1.39 -2.74", "O 1.88 -1.48 -2.67", "O 0.23 6.03 -5.81", "O 2.17 3.14 -5.33", "O -2.78 6.34 -1.35", "O -2.46 0.67 -4.04", "O 0.24 0.86 -5.77", "O 2.64 0.49 -4.11"]}, "run_times": ["the ground state of a slab in VASP, in PBEsol and then r²SCAN and then HSE06, with its answer to a field (98 atoms): 1,843 s on 16 vCPUs (AMD EPYC).", "a core hole of a slab in VASP, in PBEsol and then r²SCAN and then HSE06, 5 runs (98 atoms): 846 to 2,426 s each on 16 vCPUs (AMD EPYC, Intel Xeon)."]}